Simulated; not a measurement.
{"formula": "BaGa2Se4", "space_group": "Cccm", "property": "point defect", "of": {"defect": "Ga on Se's site", "site": ["Se", "8k", 0.25, 0.25, 0.163]}, "method": {"name": "r²SCAN+rVV10 supercell at one k-point, searched from several starting structures in PBEsol, corrected for its size, and set against HSE06's band edges", "program": "VASP 6.6.1, with our DFT code for the band edges and the permittivity, and pydefect 0.10.1 for the correction"}, "notes": ["Charges from +3 to −3 were calculated, in a supercell of 56 atoms whose images lie 12.5 Å apart. There, at one mean-value k-point, away from Γ, VASP relaxed 25 defect structures with PBEsol, and then, with r²SCAN+rVV10, the best at each charge that the defect held. A relaxation stops, often at its first step in the second functional, once it is predicted to gain under 4 meV more in the first or 8 meV in the second, and that gain is counted. One that runs out of steps may have up to 50 meV left. The size correction (after Kumagai and Oba) uses a static permittivity of 8.0 to 10.9 by axis. Of two sites it is on the one that is lowest at a charge of −3, by 0.03 eV in PBEsol. Its other charges were started only there, and on another site its levels may differ.", "The remaining notes are on the crystal's structure and ground state.", "The gap in r²SCAN+rVV10 is typically 20 to 30% too narrow, by our tests."], "caution": "Some of these results are doubtful; see the notes after them.", "values": {"host_band_gap_eV": 2.81, "stable_charges": [3, 2, 1, 0, -1], "further_charges_may_be_stable": true, "transition_levels": [{"charges": "+3/+2", "above_valence_band_eV": 0.53, "below_conduction_band_eV": 2.28}, {"charges": "+2/+1", "above_valence_band_eV": 0.55, "below_conduction_band_eV": 2.26}, {"charges": "+1/0", "above_valence_band_eV": 1.85, "below_conduction_band_eV": 0.96}, {"charges": "0/-1", "above_valence_band_eV": 2.08, "below_conduction_band_eV": 0.73}], "formation_energy_with_fermi_level_at_valence_band_top_eV": {"+3": -0.44, "+2": 0.09, "+1": 0.64, "0": 2.49, "-1": 4.57, "-2": 7.39, "-3": 10.6}, "formation_energy_with_fermi_level_in_mid_gap_eV": 2.05, "growth_for_these_energies": {"favours_the_defect": "most", "chemical_potentials_from_elements_at_0_K_eV": {"Ga": -0.01, "Se": -1.35}, "in_equilibrium_with": ["solid Ba₂Ga₂Se₅ (structure by analogy)", "solid GaSe from the Materials Project"]}, "opposite_growth": {"chemical_potentials_from_elements_at_0_K_eV": {"Ga": -1.93, "Se": 0.0}, "in_equilibrium_with": ["elemental Se", "solid BaSe₃ from the Materials Project"], "adds_to_formation_energy_eV": 3.27}, "unpaired_electrons": {"+3": 0, "+2": 1, "+1": 0, "0": 1, "-1": 0}, "capture_of_a_carrier": {"charge_before": 0, "captures": "hole", "zero_phonon_line_eV": 1.85, "relaxation_energy_eV": 0.52, "mean_phonon_energy_meV": 18, "huang_rhys_factor": 29.4, "classical_barrier_to_nonradiative_capture_eV": 0.86, "emission_peak_if_radiative_eV": 1.33, "emission_width_at_300_K_eV": 0.39}}, "structure": {"cell": {"a": 6.269, "b": 11.285, "c": 11.334}, "sites": [["Ba", "4a", 0, 0, 0.25], ["Ga", "8l", 0.0007, 0.2573, 0], ["Se", "8k", 0.25, 0.25, 0.163], ["Se", "8l", 0.2405, 0.9131, 0]], "relaxed_in": "r²SCAN+rVV10", "starting_structure": "a calculated one from the Materials Project"}, "ground_state": {"method": "r²SCAN+rVV10", "program": "our DFT code", "energy_above_hull_meV_per_atom": 0, "magnetic_order": "none"}, "notes_on_the_results": {"notes": ["Aligned by the mean electrostatic potential, HSE06's valence-band top lies 0.29 eV below r²SCAN+rVV10's, and its conduction-band bottom 0.33 eV above r²SCAN+rVV10's, whose gap is 2.19 eV with the supercell's settings. Unless it is said below, a deep level stays put while those edges move, so its depth changes by that edge's shift.", "At a charge of −1, it has 2 Ga at 2.50 to 3.13 Å, 2 Se at 2.93 Å and 1 Ba at 3.39 Å, where Se had 2 Ga at 2.42 Å and 2 Ba at 3.37 Å (of which 1 Ba is now 4.08 Å away), and lies 1.6 Å off the site. At a charge of 0, with one unpaired electron and 35% of the atoms' spin on one Ga, it has 1 Ga at 2.61 Å, 2 Se at 2.70 to 2.89 Å and 2 Ba at 3.45 to 3.62 Å, where Se had 2 Ga at 2.42 Å and 2 Ba at 3.37 Å (of which 1 Ba is now 4.55 Å away and 1 Ga is now 3.96 Å away), and lies 2.3 Å off the site. At a charge of +1, it has 1 Ga at 2.66 Å, 2 Se at 2.69 to 2.89 Å and 2 Ba at 3.43 to 3.61 Å, where Se had 2 Ga at 2.42 Å and 2 Ba at 3.37 Å (of which 1 Ba is now 4.67 Å away and 1 Ga is now 4.65 Å away), and lies 2.4 Å off the site. At a charge of +2, with one unpaired electron and 70% of the atoms' spin on two Ga and one Se, it has 1 Ga at 2.64 Å, 2 Se at 2.76 Å and 1 Ba at 3.53 Å, where Se had 2 Ga at 2.42 Å and 2 Ba at 3.37 Å (of which 1 Ba is now 4.47 Å away and 1 Ga is now 4.66 Å away), and lies 2.1 Å off the site, and one Ga atom has moved 0.7 Å away from the defect's site. At a charge of +3, it has 3 Se at 2.71 to 2.91 Å and 1 Ga at 3.03 Å, where Se had 2 Ga at 2.42 Å and 2 Ba at 3.37 Å (of which 2 Ba are now 3.63 to 4.22 Å away and 1 Ga is now 3.51 Å away), and lies 1.5 Å off the site, and one Ga atom has moved 1.6 Å away from the defect's site.", "At a charge of −3 it or the atoms near it can rearrange, but the best such structure that was found misses being stable by 0.41 eV where it comes nearest: it has 2 Ga at 2.45 to 2.63 Å, 1 Se at 2.52 Å and 1 Ba at 3.18 Å, where Se had 2 Ga at 2.42 Å and 2 Ba at 3.37 Å (of which 1 Ba is now 3.87 Å away), and lies 1.0 Å off the site, and one Se atom has moved 0.9 Å towards the defect's site.", "At a charge of 0 the defect can capture a hole from the valence-band top, which frees 1.85 eV. The atoms then move, by 7.1 amu^½ Å in mass-weighted distance, and give 0.52 eV to phonons, so the emission peaks at 1.33 eV. Of that relaxation, 0.11 eV is the correction for the cell's size, mostly for the ions' polarisation beyond it. The motion and its forces are only those within the cell. By the forces that set off that motion, the phonons' mean energy is 18 meV, and so the Huang–Rhys factor is 29. That makes the band 0.23 eV wide at half its height in the cold, and 0.39 eV at 300 K. The two states' parabolas cross 0.86 eV up, which is the classical barrier to capture without light. Any error in HSE06's gap passes into these energies. Stiff modes rule the phonons' mean energy, so the Huang–Rhys factor is a lower bound. In our tests in GaN, this method's emission peaks were 0.15 to 0.9 eV too low.", "A separate search, for the crystal's doping limits, found this defect lower, with a formation energy at the valence-band top of −0.60 eV at a charge of +3, though perhaps on another site. So a stable charge or a level may be missing or wrong here.", "With the Fermi level less than 0.15 eV above the valence-band top its energy is below zero, so it would form until it had pushed the Fermi level back.", "The charges +2 and 0 are stable by 0.11 eV at most, which is within this method's error, so they may not all be stable. No charge more positive than +3 was calculated, though it may reach one, so a level may be missing, and the formation energy too high. At a charge of 0, +1 and +2 it has moved so far that it is really an interstitial beside a vacancy. Only the nearest neighbours are listed, so longer bonds may be left out. HSE06 often makes so wide a gap too narrow, by a few tenths of an eV or, in the widest, by over 2 eV, so levels may lie further from one edge or both than is given, and one just inside the true gap may be missed. The edges' error also passes into the formation energies of charged states, and of those with a shallow or localised carrier."], "on_the_method": {"known_error": "This sort of defect wasn't checked systematically, but donors' levels deeper than 0.1 eV were 0.4 eV from measured ones on average, and anion vacancies' 0.6 eV; formation energies were 0.5 eV off for Schottky and Frenkel pairs, nearly all in halides, and a like calculation of neutral oxygen vacancies was 0.8 eV off."}}, "run_times": {"this_property": ["Our DFT code, r²SCAN single point, 2 runs (14 atoms): 8 s (24 k-points) and 24 s (108 k-points) on 4 vCPUs.", "Our DFT code, r²SCAN single point with band energies, 3 runs (14 atoms, 24 k-points): from 9 s (bands at 6 k-points) to 20 s (bands at 50 k-points) on 4 vCPUs, summing to 45 s.", "Our DFT code, HSE06 single point with band energies (14 atoms, 24 k-points, bands at 2 k-points): 2.6 min on 16 vCPUs (Intel Xeon).", "Our DFT code, r²SCAN single point with band energies (14 atoms, 75 k-points, bands at 4 k-points): 24 s on 4 vCPUs (Intel Xeon).", "Our DFT code, r²SCAN DFPT Γ-point phonons, permittivity and Born charges with their ground state (14 atoms, 48 k-points, further k-points of its own for the field's response): 2.1 min on 16 vCPUs (Intel Xeon).", "pydefect, finite-size charge corrections, 30 runs: 2 to 3 s each on 4 vCPUs, summing to 71 s.", "Its runs, timed or not, include those on the perfect crystal, and any on an element, but not those behind its hull of competing phases."]}}